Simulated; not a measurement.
{"formula": "SrPtAs", "space_group": "I4_1md", "property": "optical response and colour of a metal", "method": {"name": "r²SCAN", "program": "dft", "known_error": "In our tests on 21 metals, its reflectance near 633 nm missed the measured one by 4 percentage points in the median, but by 19 to 28 in copper, TiN and AuAl₂, and in an earlier test by 38 in VN."}, "notes": ["The spectrum is that of independent particles, without local fields or spin–orbit coupling. The free electrons' damping isn't calculated, but taken as 0.1 eV. The transitions between bands are smeared by 0.1 eV, and their lifetimes, which would smooth peaks and dips, are left out.", "A reflectance is a flat surface's at normal incidence, and the colour is that of its mirror reflection in daylight. They and ε are means over polarisations. The film is free-standing and has that mean ε, and the sunlight is AM1.5G. The sphere is far smaller than the wavelength, and a value for a range is a mean over photon energy.", "The lowest plasmon is taken as the first energy at which ε₁ rises through zero with an ε₂ under 2, or under 5 if that zero is sharp. The strongest peak of energy loss can lie far higher. Over 8 eV ε₁ often grazes zero, so the plasmon can be many eV wide, and another zero could have counted. Its energy hasn't been tested against measurement."], "values": {"unscreened_plasma_energy_of_free_electrons_eV": 3.63, "least_unscreened_plasma_energy_over_polarisations_eV": 3.23, "polarisation_of_plasmon_and_onset": "across c", "lowest_plasmon_eV": 13.85, "interband_onset_eV": null, "reflectance_percent": {"450 nm": 34, "550 nm": 43, "633 nm": 44, "650 nm": 46}, "permittivity_at_633_nm": {"ε1": -0.2, "ε2": 15}, "interband_ε2": {"0.5 eV": 28, "0.75 eV": 18, "1 eV": 11, "1.25 eV": 12, "1.5 eV": 11, "2 eV": 15, "3 eV": 6.0, "5 eV": 5.2}, "plasmonic_quality_−ε1/ε2_at_633_nm": 0.01, "colour_CIELAB": {"L*": 71, "a*": -3, "b*": 9, "C*": 9}, "sunlight_absorbed_by_an_opaque_piece_percent": 54, "daylight_through_a_10_nm_film_percent": 40, "width_of_hyperbolic_range_eV": 0.0, "absorption_of_a_small_sphere_in_water_um2_per_um3": {"400 to 700 nm": 21, "700 to 1350 nm": 10}, "mean_interband_ε2_from_800_to_2500_nm": 15}, "structure": {"cell": {"a": 4.316, "c": 14.939}, "sites": [["Sr", "4a", 0, 0, 0], ["Pt", "4a", 0, 0, 0.4157], ["As", "4a", 0, 0, 0.5818]], "relaxed_in": "r²SCAN", "starting_structure": "a calculated one from the Alexandria database"}, "ground_state": {"method": "r²SCAN", "program": "dft", "energy_above_hull_meV_per_atom": 0, "magnetic_order": "none"}, "notes_on_the_results": {"notes": ["The free electrons' plasma energy is 3.63 eV (3.8 across c and 3.2 along c). The plasmon is given for light polarised across c, where the crystal conducts best. That polarisation's ε₁ first rises through zero at 1.22 eV, but with an ε₂ of 7.0 that is too damped to count as a plasmon. The lowest zero that is sharp, or has little loss, is the plasmon at 13.85 eV.", "Up to 8 eV, the mean ε₂ of the transitions between bands has local peaks of 16 at 1.8 eV and 8.5 at 3.6 eV. For light polarised across c, the ε₂ of the transitions between bands is already over 1 at 0.3 eV, the lowest energy that is looked at, so no onset is given. A clear window, in which it stays under 1 just above the plasmon, is looked for only where the plasmon lies under 5 eV.", "At 633 nm, by axis, ε is 0.36 + 6.8i across c and −1.3 + 33i along c. Depending on the polarisation, it reflects 35% across c and 62% along c, a contrast of 27 points.", "Between 0.5 and 5 eV, a small sphere of it in water absorbs with its most prominent peak at 4.16 eV, where its cross-section for each volume is 52 μm² per μm³ and ε is 0.33 + 5.8i for the polarisation that absorbs most. The sphere's plasmon needs ε₁ near −3.5 and a small ε₂.", "From 1.94 eV to 3.26 eV, ε₁ is negative for one polarisation and positive for another, and that is the widest of several such stretches. But to count as hyperbolic it has to be larger in size than ε₂ in both, and no such range is 0.05 eV wide. Within that stretch it comes nearest at 2.68 eV, where ε is 4.5 + 4.6i across c and −5.5 + 5.6i along c."]}, "run_times": {"this_property": ["r²SCAN single point with independent-particle optics (6 atoms, 400 k-points, 200-point k-mesh for the optics, 104 bands, k·p interpolation between the k-points): 50 s on 4 vCPUs (AMD EPYC)."]}}